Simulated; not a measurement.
{"formula": "Bi2Se3", "space_group": "R-3m", "property": "a dopant's or impurity's charge states, levels and formation energy", "of": {"defect": "Y on Bi's site"}, "series": ["Guests on Bi's site in Bi2Se3 (R-3m)", "Y on Bi's site in different crystals"], "results": {"r²SCAN+rVV10": {"method": {"name": "r²SCAN+rVV10 supercell at one k-point, searched from several starting structures in PBEsol, corrected for its size, and set against HSE06's band edges, with the energies of the states that are stable or nearly so from a larger supercell of 95 atoms at four k-points", "program": "VASP 6.6.1 for the supercells and the alignment of the band edges, and our DFT code for the host's permittivities, gap in HSE06 and competing phases, with our own scripts for the search, the relaxations and the size correction", "known_error": "As it's run here, against 16 measured levels of s and p elements on a site (12 in Si or Ge), this method was 0.09 eV off on average, or 7% of the gap (34% at worst), where guessing mid-gap is 31% off. That passed our mark. It gave no value for 2 more. For impurities of all sorts it missed our pass mark in Ge, since it lacked over a fifth of the levels and it often mistook the change from one guest to another: 29 levels were 24% of the gap off on average, and mostly too high. The tests of the method as it's run here weren't blind: the calculation, and our rules for which values count, were refined after results on those cases had been seen, though nothing was fitted to them. Formation energies were checked only for 8 interstitial 3d metals in Si, and were 0.43 eV (16%) from measured ones on average, and mostly too low.", "formation_energies": "They are VASP's, all lowered by 0.02 eV, which is our DFT code's difference from it on single points at a charge of 0, each with its own elements. That is because VASP's PAW files here are lighter."}, "values": {"host_band_gap_in_HSE06_eV": 0.81, "stable_charges": [0], "transition_levels": [], "formation_energy_with_fermi_level_at_valence_band_top_eV": {"0": 0.17}, "formation_energy_with_fermi_level_in_mid_gap_eV": 0.17, "growth_for_these_energies": {"favours_the_defect": "most", "chemical_potentials_from_elements_at_0_K_eV": {"Y": -4.39, "Bi": 0.0}, "in_equilibrium_with": ["solid Y₂Se₃ from the Materials Project"]}}, "bader_charges": {"method": "Bader's partition of r²SCAN+rVV10's density in our DFT code, on VASP's structures and spins, in units of e. They are usually much smaller than formal charges.", "by_the_cell's_charge": {"0": {"guest": 1.94, "atom_that_it_replaces": 1.11, "nearest_neighbours": [{"element": "Se", "count": 6, "mean_charge": -0.92, "in_the_perfect_crystal": -0.78}]}}}, "second_code": {"method": "Our DFT code repeated the stable states in r²SCAN+rVV10 as single points on VASP's structures and spins, with its own PAW files and its own energies of the elements. It then searched each for a lower electronic state, with the spin free and the atoms held. The structures, the band edges, any change in a larger supercell and any hydrogen-like estimate are taken from the first calculation, so those aren't checked.", "formation_energy_from_the_elements_in_mid_gap": {"VASP_eV": -4.2, "dft_eV": -4.22, "difference_as_percent": -0.5}, "search_by_charge": {"0": "It found no state more than 0.05 eV lower."}}}, "HSE06": {"method": {"name": "HSE06 supercell at one k-point, with the atoms relaxed from where r²SCAN+rVV10 left them after a search in PBEsol, and corrected for its size, with r²SCAN+rVV10's changes of energy in a larger supercell of 95 atoms at four k-points", "program": "Our DFT code, after the semilocal runs in VASP 6.6.1, with our own scripts for the search, the relaxations and the size correction", "known_error": "As it's run here, against 18 measured levels of s and p elements on a site (13 in Si or Ge), this method was 0.08 eV off on average, or 9% of the gap (36% at worst), and mostly too high, where guessing mid-gap is 32% off. That passed our mark. For impurities of all sorts it missed our pass mark in Ge, since it lacked over a fifth of the levels and it often mistook the change from one guest to another: 30 levels were 24% of the gap off on average, and mostly too high. The tests of the method as it's run here weren't blind: the calculation, and our rules for which values count, were refined after results on those cases had been seen, though nothing was fitted to them."}, "values": {"host_band_gap_eV": 0.84, "stable_charges": [0], "transition_levels": []}}, "DD-RSH-CAM": {"method": {"name": "DD-RSH-CAM supercell at one k-point, with the atoms relaxed from where r²SCAN+rVV10 left them after a search in PBEsol, and corrected for its size, with r²SCAN+rVV10's changes of energy in a larger supercell of 95 atoms at four k-points", "program": "Our DFT code, after the semilocal runs in VASP 6.6.1, with our own scripts for the search, the relaxations and the size correction", "known_error": "As it's run here, against 16 measured levels of s and p elements on a site (13 in Si or Ge), this method was 0.10 eV off on average, or 10% of the gap (42% at worst), and mostly too high, where guessing mid-gap is 31% off. That passed our mark. It gave no value for 2 more. For impurities of all sorts it missed our pass mark in Ge, since it lacked over a fifth of the levels and it often mistook the change from one guest to another: 30 levels were 23% of the gap off on average, and mostly too high. The tests of the method as it's run here weren't blind: the calculation, and our rules for which values count, were refined after results on those cases had been seen, though nothing was fitted to them."}, "values": {"host_band_gap_eV": 0.75, "stable_charges": [0], "transition_levels": []}}}, "formation_energy_from_the_elements_in_mid_gap": {"about": "The guest comes from its element at 0 K, and any atom that it replaces returns to its own, so no compound limits their chemical potentials. The Fermi level is in the middle of HSE06's gap, and each method has its own lowest charge there. The elements have r²SCAN's structures and magnetic orders in each method, but for weak moments and moves worth under 0.05 eV, and any change that r²SCAN found in a larger supercell is added in each. Unless it's noted otherwise, the r²SCAN and rev-vdW-DF2 values are VASP's, shifted by our DFT code's difference from it on single points in r²SCAN. The HSE06 value comes from the same code and supercells as its levels, with no dispersion forces. The rev-vdW-DF2 value comes from single points in VASP on r²SCAN's structures and spins, at each charge within 0.5 eV of the lowest in r²SCAN. HSE06's and rev-vdW-DF2's formation energies haven't been checked against measurements. HSE06's value rests on elemental Y, and a hybrid is poorly suited to a metal with partly filled d bands.", "r²SCAN+rVV10": {"program": "VASP, shifted towards our DFT code", "charge": 0, "energy_eV": -4.22}, "HSE06": {"program": "our DFT code", "charge": 0, "energy_eV": -4.34, "by_charge_with_fermi_level_at_valence_band_top_eV": {"0": -4.34}}, "rev-vdW-DF2": {"program": "VASP, shifted towards our DFT code", "charge": 0, "energy_eV": -3.72}, "agreement": {"on_the_sign": "they agree", "spread_eV": 0.62, "spread_as_percent_of_the_mean_size": 15}}, "explaining_quantities": {"about": "These are for the first supercell, and the charges that came out stable, except those whose energy is only an estimate. Each functional relaxes from the last one's structure, and stops once it's predicted to gain under 8 meV more (16 in r²SCAN, after its first step), so distances may be a few hundredths of an Å off its own minimum, or still the last one's. One k-point can split bonds that should be equal, by as much as 6% for a soft centre in a narrow gap, and so a splitting of that size doesn't show a real distortion. A guest's move off its site may be false too. Orbitals are Kohn–Sham ones at the supercell's one k-point, which misses the band edges, and count from that functional's own valence-band top with no correction for the cell's charge, so they aren't transition levels. The nearest atoms needn't all be bonded.", "host_band_edges_on_r²SCAN+rVV10's_structure_with_the_mean_potentials_aligned": {"r²SCAN+rVV10": {"valence_band_top_eV": 0.0, "conduction_band_bottom_eV": 0.59}, "HSE06": {"valence_band_top_eV": -0.17, "conduction_band_bottom_eV": 0.64}}, "host_static_permittivity_in_r²SCAN_principal_values": [14.5, 81.7, 81.7], "r²SCAN+rVV10": {"moments_and_shares": "within VASP's atomic spheres", "nearest_atoms_of_the_replaced_atom_Å": {"Se": [2.84, 2.85, 2.86, 3.07, 3.07, 3.07]}, "by_charge": {"0": {"nearest_atoms_Å": {"Se": [2.86, 2.86, 2.87, 2.91, 2.91, 2.91]}, "guest_off_its_site_Å": 0.12, "largest_move_of_a_host_atom_Å": 0.09, "the_cell's_moment_μB": 0, "highest_filled_orbital": {"eV": -0.32, "percent_on_the_guest": 1}, "lowest_empty_orbital": {"eV": 1.17, "percent_on_the_guest": 1}}}}, "HSE06": {"moments_and_shares": "Hirshfeld's and Voronoi's, in our DFT code", "nearest_atoms_of_the_replaced_atom_Å": {"Se": [2.84, 2.84, 2.85, 3.06, 3.06, 3.07]}, "by_charge": {"0": {"nearest_atoms_Å": {"Se": [2.85, 2.85, 2.85, 2.89, 2.89, 2.89]}, "guest_off_its_site_Å": 0.14, "largest_move_of_a_host_atom_Å": 0.09, "the_cell's_moment_μB": 0, "highest_filled_orbital": {"eV": -0.33, "percent_on_the_guest": 1}, "lowest_empty_orbital": {"eV": 1.42, "percent_on_the_guest": 1}}}}, "DD-RSH-CAM": {"moments_and_shares": "Hirshfeld's and Voronoi's, in our DFT code", "nearest_atoms_of_the_replaced_atom_Å": {"Se": [2.84, 2.84, 2.85, 3.07, 3.07, 3.07]}, "by_charge": {"0": {"nearest_atoms_Å": {"Se": [2.84, 2.84, 2.85, 2.88, 2.89, 2.89]}, "guest_off_its_site_Å": 0.15, "largest_move_of_a_host_atom_Å": 0.1, "the_cell's_moment_μB": 0, "highest_filled_orbital": {"eV": -0.36, "percent_on_the_guest": 1}, "lowest_empty_orbital": {"eV": 1.32, "percent_on_the_guest": 1}}}}}, "structure": {"host": {"relaxed_in": "r²SCAN+rVV10", "relaxed_by": "our DFT code", "cell": {"a": 4.145, "c": 29.28}, "sites": [["Bi", "6c", 0, 0, 0.3994], ["Se", "3a", 0, 0, 0], ["Se", "6c", 0, 0, 0.2143]], "starting_structure": "a measured one from the Crystallography Open Database"}, "defect_in_r²SCAN+rVV10": {"supercell_vectors_Å": [[-10.362, 3.589, 0.0], [-4.145, -4.786, -9.76], [-6.217, -5.982, 9.76]], "the_16_nearest_atoms_from_the_guest_by_charge_Å": {"0": [["Se", 2.04, -1.18, 1.62], ["Se", -2.04, -1.18, 1.63], ["Se", 0.0, 2.37, 1.61], ["Se", 2.0, 1.17, -1.76], ["Se", -0.01, -2.33, -1.75], ["Se", -2.02, 1.16, -1.75], ["Bi", 2.06, 3.58, 0.13], ["Bi", 2.07, -3.58, 0.14], ["Bi", -2.06, 3.58, 0.13], ["Bi", -4.14, -0.01, 0.15], ["Bi", -2.08, -3.58, 0.15], ["Bi", 4.14, -0.02, 0.14], ["Bi", 2.07, -1.21, -3.74], ["Bi", 0.0, 2.4, -3.76], ["Bi", -2.09, -1.2, -3.75], ["Se", 2.06, 1.19, 4.46]]}}}, "notes": {"on all the methods": ["Charges from +2 to −2 were calculated, in a supercell of 50 atoms whose images lie 11.0 Å apart. There, at one mean-value k-point, away from Γ, VASP relaxed 30 defect structures with PBEsol, and then, with r²SCAN+rVV10, the best at each charge that the defect held. A relaxation stops, often at its first step in the second functional, once it is predicted to gain under 4 meV more in the first or 8 meV in the second (16 after its first step), and that gain is counted. One that runs out of steps may have up to 50 meV left. The size correction (after Kumagai and Oba) uses a static permittivity of 15 to 82 by axis. Of the structures in PBEsol, 4 began from random distortions, at a charge of 0. Where PBEsol left other forms near the best there, the lowest few were relaxed in r²SCAN+rVV10 too. That stage found no clearly lower state that is counted.", "An electron that might trap itself beside it wasn't sought.", "Only the nearest neighbours are listed, so longer bonds may be left out.", "Every value leaves out spin–orbit coupling, which in r²SCAN+rVV10 narrows the host's gap by 0.55 eV (91%).", "The host was relaxed with its symmetry kept. On a coarser k-mesh that both codes took, VASP's gap with the supercell's PAW files differs from our DFT code's in HSE06 by +0.001 eV (+0.1%), and in DD-RSH-CAM by +0.022 eV (+3.0%).", "DD-RSH-CAM's share of exact exchange comes from the electronic permittivity in r²SCAN, and wasn't made self-consistent. Fitted to the screening in the random-phase approximation on r²SCAN's bands, its inverse range is 1.19 Å⁻¹.", "Spin–orbit coupling closes the host's gap in r²SCAN, or nearly does, and may invert its bands, so that gap's change may understate how far the edges move.", "The search can still miss a lower structure. In 91 settled defects of a random sample, twelve further random starting structures at each charge that they held lowered the least energy at some Fermi level by over 0.1 eV in 11, in r²SCAN's first supercell. The median of those falls was 0.4 eV (17% of the gap), and the largest 1.9 eV. Counting unstable charges too, 27 of 424 states fell by over 0.1 eV. This record's values include no such further random structures.", "To scale any error here, 0.1 eV is 12% of this crystal's gap in HSE06. The tests and other runs of ours that the methods' notes cite mostly used earlier builds of the programs."], "on r²SCAN+rVV10": ["Aligned by the mean electrostatic potential, HSE06's valence-band top lies 0.17 eV below r²SCAN+rVV10's, and its conduction-band bottom 0.05 eV above r²SCAN+rVV10's, whose gap is 0.59 eV with the supercell's settings. Unless it is said below, a deep level stays put while those edges move, so its depth changes by that edge's shift.", "With r²SCAN+rVV10, VASP also relaxed the states that are stable or nearly so in a larger supercell, of 95 atoms whose images lie 14.3 Å apart, and corrected them likewise. That changed their energies by +0.09 eV at 0. In that cell they and the perfect crystal were last relaxed with four k-points in place of one, which by itself changed their energies by up to 0.14 eV. The results include those changes, while the structures are the first cell's. Any other charge takes the change of the nearest one that was repeated. Counting from the valence-band top, the first cell alone gave no level in the gap.", "The defect is neutral at every Fermi level, with no level in the gap. No positive state was found to be stable in the gap (though the crossing (+2/0) lies only 0.41 eV inside the valence band).", "At a charge of 0, it has 6 Se at 2.86 to 2.91 Å, where Bi had 6 Se at 2.85 to 3.08 Å.", "The chemical potentials rest on energies at 0 K in r²SCAN+rVV10, by our DFT code, of the elements, the host and any competing phases, each relaxed within its symmetry and searched for lower magnetic states in small cells. Those phases were picked from lists of known and predicted crystals by earlier calculations and learned potentials' estimates, so one may have been missed. Unmeasured cells that seem to be only the host with a little of the guest weren't counted.", "The formation energy depends only on the difference between the two chemical potentials, and other pairs may give the same."], "on HSE06": ["Our DFT code then relaxed the perfect cell and two of the defect's structures in HSE06, on the same lattice but without dispersion forces. The perfect cell's atoms moved by up to 0.03 Å, which gained 0.04 eV, and the defect's structures were given the same moves beforehand. The valence-band top and the gap of 0.84 eV are HSE06's by our DFT code for the crystal's own cell, whose atoms were relaxed likewise, but on a k-mesh and with its symmetry kept. That widened the gap by 0.03 eV.", "At each structure's end our DFT code searched for a lower electronic state, with the net spin free. The atoms were held in that search, so it can miss a state that is lower only once they have moved. For the states that count it found none more than 0.03 eV lower.", "With r²SCAN+rVV10, VASP also relaxed the states that are stable or nearly so in a larger supercell, of 95 atoms whose images lie 14.3 Å apart, and corrected them likewise. That changed their energies by +0.09 eV at 0. In that cell they and the perfect crystal were last relaxed with four k-points in place of one, which by itself changed their energies by up to 0.14 eV. HSE06 wasn't run in that cell, and its energies at those charges are given the same changes. Any other charge takes the change of the nearest one that was repeated.", "The defect is neutral at every Fermi level, with no level found in the gap. No positive state was found to be stable in the gap (though the crossing (+2/0) lies only 0.22 eV inside the valence band). No negative state was found to be stable in the gap.", "Counting from the valence-band top, the study from r²SCAN+rVV10's energies, in HSE06's gap of 0.81 eV on r²SCAN's structure, has no level in the gap.", "At a charge of 0, it has 6 Se at 2.85 to 2.89 Å, where Bi had 6 Se at 2.84 to 3.07 Å.", "At a charge of +2 it can rearrange, but the best such structure that was found misses being stable by 0.45 eV where it comes nearest: it has 6 Se at 2.77 to 2.92 Å, where Bi had 6 Se at 2.84 to 3.07 Å, and lies 0.4 Å off the site, and 2 Se atoms have moved 0.9 to 1.0 Å off their sites, and two Se have formed a bond of 2.38 Å.", "The defect's own relaxation in HSE06 gained 0.02 eV at +2 and 0.01 eV at 0."], "on DD-RSH-CAM": ["Our DFT code then relaxed the perfect cell and two of the defect's structures in DD-RSH-CAM, on the same lattice but without dispersion forces. The perfect cell's atoms moved by up to 0.01 Å, which gained 0.01 eV, and the defect's structures were given the same moves beforehand. The valence-band top and the gap of 0.75 eV are DD-RSH-CAM's by our DFT code for the crystal's own cell, whose atoms were relaxed likewise, but on a k-mesh and with its symmetry kept. That widened the gap by 0.02 eV. DD-RSH-CAM's share of exact exchange falls from 100% at short range to 6% at long range, which is the inverse of the crystal's electronic permittivity, and is half way between at 0.4 Å.", "At each structure's end our DFT code searched for a lower electronic state, with the net spin free. The atoms were held in that search, so it can miss a state that is lower only once they have moved. For the states that count it found none more than 0.03 eV lower.", "With r²SCAN+rVV10, VASP also relaxed the states that are stable or nearly so in a larger supercell, of 95 atoms whose images lie 14.3 Å apart, and corrected them likewise. That changed their energies by +0.09 eV at 0. In that cell they and the perfect crystal were last relaxed with four k-points in place of one, which by itself changed their energies by up to 0.14 eV. DD-RSH-CAM wasn't run in that cell, and its energies at those charges are given the same changes. Any other charge takes the change of the nearest one that was repeated.", "The defect is neutral at every Fermi level, with no level found in the gap. No positive state was found to be stable in the gap (though the crossing (+2/0) lies only 0.32 eV inside the valence band). No negative state was found to be stable in the gap.", "Counting from the valence-band top, the study from r²SCAN+rVV10's energies, in HSE06's gap of 0.8 eV, has no level in the gap.", "At a charge of 0, it has 6 Se at 2.84 to 2.89 Å, where Bi had 6 Se at 2.85 to 3.08 Å.", "At a charge of +2 it can rearrange, but the best such structure that was found misses being stable by 0.64 eV where it comes nearest: it has 6 Se at 2.76 to 2.92 Å, where Bi had 6 Se at 2.85 to 3.08 Å, and lies 0.4 Å off the site, and 2 Se atoms have moved 0.9 to 1.0 Å off their sites, and two Se have formed a bond of 2.38 Å.", "The defect's own relaxation in DD-RSH-CAM gained 0.02 eV at +2 and 0.01 eV at 0."]}, "run_times": ["HSE06 single point, with a search for lower states, in our DFT code (50 atoms): 248 s on 8 vCPUs (Intel Xeon).", "HSE06 relaxation, with a search for lower states, in our DFT code, 3 runs (50 atoms): 259 to 298 s each on 8 vCPUs (AMD EPYC, Intel Xeon).", "HSE06 band edges of the host in our DFT code (5 atoms): 5 s on 16 vCPUs (AMD EPYC).", "HSE06 relaxation of the host's own cell in our DFT code (5 atoms): 45 s on 8 vCPUs (Intel Xeon).", "HSE06 band edges of the host in our DFT code (5 atoms): 14 s on 8 vCPUs (AMD EPYC).", "DD-RSH-CAM single point, with a search for lower states, in our DFT code (50 atoms): 246 s on 8 vCPUs (AMD EPYC).", "DD-RSH-CAM relaxation, with a search for lower states, in our DFT code, 3 runs (50 atoms): 381 to 815 s each on 8 vCPUs (Intel Xeon).", "DD-RSH-CAM band edges of the host in our DFT code, 2 runs (5 atoms): 8 to 17 s each on 16 vCPUs (AMD EPYC, Intel Xeon).", "DD-RSH-CAM relaxation of the host's own cell in our DFT code (5 atoms): 32 s on 8 vCPUs (AMD EPYC).", "HSE06 single point of a reference in our DFT code, 2 runs (2 atoms): 16 to 20 s each on 8 vCPUs (AMD EPYC).", "r²SCAN+rVV10 single point, with a search for lower states, in our DFT code, 2 runs (50 atoms): 123 to 151 s each on 8 vCPUs (Intel Xeon).", "r²SCAN+rVV10 single point of a reference in our DFT code, 2 runs (2 atoms): 9 to 14 s each on 8 vCPUs (AMD EPYC, Intel Xeon)."]}